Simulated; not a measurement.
{"formula": "CsY(CO3)2", "space_group": "C2/c", "property": "electric field gradients and quadrupole couplings", "method": {"name": "r²SCAN", "program": "dft", "known_error": "In our tests on 74 crystals, 83 quadrupole couplings of various elements lay typically 10% from the measured ones, and within 25% four times in five, though small ones can be far off."}, "notes": ["The gradients are for atoms at rest. Vzz is the tensor's principal value of largest size. A coupling is the size of eQVzz/h, for the isotope's tabulated quadrupole moment Q (Stone, IAEA, INDC(NDS)-0833, 2021). A site's number counts its element's sites in the structure's order.", "The remaining notes are on the crystal's structure and ground state.", "The gap in r²SCAN is typically 20 to 30% too narrow, by our tests."], "caution": "Some of these results are doubtful; see the notes after them.", "values": {"sites": {"Cs": {"Vzz_1e21_V_per_m2": -3.98, "asymmetry": 0.42, "isotope": "133Cs", "quadrupole_coupling_size_MHz": 0.33, "highest_NQR_line_MHz": 0.069}, "Y": {"Vzz_1e21_V_per_m2": -7.57, "asymmetry": 0.44}, "C": {"Vzz_1e21_V_per_m2": 2.81, "asymmetry": 0.2}, "O1": {"Vzz_1e21_V_per_m2": 12.3, "asymmetry": 0.61, "Vzz_axis": "towards a neighbouring C", "isotope": "17O", "quadrupole_coupling_size_MHz": 7.6, "highest_NQR_line_MHz": 2.14}, "O2": {"Vzz_1e21_V_per_m2": -13.0, "asymmetry": 0.9, "Vzz_axis": "at 89° to its shortest bond (to C)", "isotope": "17O", "quadrupole_coupling_size_MHz": 8.06, "highest_NQR_line_MHz": 2.17}, "O3": {"Vzz_1e21_V_per_m2": 11.2, "asymmetry": 0.93, "Vzz_axis": "towards a neighbouring C", "isotope": "17O", "quadrupole_coupling_size_MHz": 6.94, "highest_NQR_line_MHz": 1.86}}}, "structure": {"cell": {"a": 9.031, "b": 9.225, "c": 7.325, "beta": 111.06}, "sites": [["Cs", "4e", 0, 0.0959, 0.25], ["Y", "4e", 0, 0.5939, 0.25], ["C", "8f", 0.2186, 0.3713, 0.2352], ["O", "8f", 0.0825, 0.378, 0.0902], ["O", "8f", 0.1767, 0.2227, 0.7566], ["O", "8f", 0.2389, 0.4657, 0.3708]], "relaxed_in": "r²SCAN", "starting_structure": "a calculated one from the Alexandria database"}, "ground_state": {"method": "r²SCAN", "program": "dft", "energy_above_hull_meV_per_atom": 12, "magnetic_order": "none"}, "notes_on_the_results": {"notes": ["By Löwdin's projections, O1's p orbital along the axis of Vzz holds 1.42 electrons, and the two across it 1.72 each on average; O2's p orbital along the axis of Vzz holds 1.82 electrons, and the two across it 1.52 each on average; O3's p orbital along the axis of Vzz holds 1.43 electrons, and the two across it 1.70 each on average. These counts move charge from anions to cations, so they compare only between sites with like neighbours, and to about 0.03 electron. In our tests such counts followed large changes of a gradient, but not always those of about 10%.", "Where the asymmetry is near 1, Vzz's sign and axis say little.", "The remaining notes are on the crystal's structure and ground state.", "The crystal lies 12 meV per atom above another structure of this formula, one built by analogy with a form of CsGdC₂O₆, in space group P-1."]}, "run_times": {"this_property": ["r²SCAN single point with electric field gradients (20 atoms, 144 k-points): 16 s on 16 vCPUs (Intel Xeon).", "r²SCAN single point (20 atoms, 144 k-points): 13 s on 16 vCPUs (Intel Xeon).", "Together these used 7.7 vCPU-minutes."]}}